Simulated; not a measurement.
{"formula": "CaCu2Ga", "space_group": "R-3m", "property": "Bader charges", "method": {"name": "r²SCAN, with Bader's analysis of the density", "program": "our DFT code", "known_error": "In our tests on over 100 crystals, our DFT code's and VASP's mean charges of an element differed by 0.01 e in the median, and by about 0.3 e at most, in perchlorates, where our DFT code's match a calculation with all the electrons."}, "notes": ["A Bader charge is not an oxidation state: in a salt it's usually smaller, and in an alloy it also counts how the atoms share the space.", "Our own script averages the atoms' charges, and gives any maximum of the density on a bond between two like atoms of a non-metal or metalloid to those atoms.", "Electrons between the atoms, as in an electride, count as an atom's unless the density has a maximum there."], "structure": {"cell": {"a": 4.195, "c": 14.89}, "sites": [["Ca", "3a", 0, 0, 0], ["Cu", "6c", 0, 0, 0.1917], ["Ga", "3b", 0, 0, 0.5]], "relaxed_in": "r²SCAN", "starting_structure": "a calculated one from the Alexandria database"}, "values": {"mean_charges_e": {"Ca": 1.41, "Cu": -0.56, "Ga": -0.29}, "mean_basin_volumes_Å3": {"Ca": 15.3, "Cu": 19.4, "Ga": 21.6}}, "ground_state": {"method": "r²SCAN", "program": "our DFT code", "energy_above_hull_meV_per_atom": 13, "magnetic_order": "none"}, "run_times": {"this_property": ["Our DFT code, r²SCAN single point with Bader charges (4 atoms, 3,125 k-points): 24 s on 4 vCPUs (AMD EPYC)."]}}